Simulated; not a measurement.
{"formula": "Ru2Ge", "space_group": "Pnma", "property": "optical response and colour of a metal", "method": {"name": "r²SCAN", "program": "dft", "known_error": "In our tests on 21 metals, its reflectance near 633 nm missed the measured one by 4 percentage points in the median, but by 19 to 28 in copper, TiN and AuAl₂, and in an earlier test by 38 in VN."}, "notes": ["The spectrum is that of independent particles, without local fields or spin–orbit coupling. The free electrons' damping isn't calculated, but taken as 0.1 eV. The transitions between bands are smeared by 0.1 eV, and their lifetimes, which would smooth peaks and dips, are left out.", "A reflectance is a flat surface's at normal incidence, and the colour is that of its mirror reflection in daylight. They and ε are means over polarisations. The film is free-standing and has that mean ε, and the sunlight is AM1.5G. The sphere is far smaller than the wavelength, and a value for a range is a mean over photon energy.", "The lowest plasmon is taken as the first energy at which ε₁ rises through zero with an ε₂ under 2, or under 5 if that zero is sharp. The strongest peak of energy loss can lie far higher. Over 8 eV ε₁ often grazes zero, so the plasmon can be many eV wide, and another zero could have counted. Its energy hasn't been tested against measurement."], "values": {"unscreened_plasma_energy_of_free_electrons_eV": 3.43, "least_unscreened_plasma_energy_over_polarisations_eV": 2.68, "polarisation_of_plasmon_and_onset": "along b", "lowest_plasmon_eV": 23.37, "interband_onset_eV": null, "reflectance_percent": {"450 nm": 58, "550 nm": 62, "633 nm": 62, "650 nm": 62}, "permittivity_at_633_nm": {"ε1": -0.25, "ε2": 33}, "interband_ε2": {"0.5 eV": 76, "0.75 eV": 59, "1 eV": 46, "1.25 eV": 45, "1.5 eV": 39, "2 eV": 33, "3 eV": 19, "5 eV": 9.3}, "plasmonic_quality_−ε1/ε2_at_633_nm": 0.01, "colour_CIELAB": {"L*": 83, "a*": -1, "b*": 3, "C*": 3}, "sunlight_absorbed_by_an_opaque_piece_percent": 37, "daylight_through_a_10_nm_film_percent": 14, "width_of_hyperbolic_range_eV": 0.0, "absorption_of_a_small_sphere_in_water_um2_per_um3": {"400 to 700 nm": 11, "700 to 1350 nm": 3.3}, "mean_interband_ε2_from_800_to_2500_nm": 51}, "structure": {"cell": {"a": 5.351, "b": 4.102, "c": 7.515}, "sites": [["Ru", "4c", 0.0133, 0.25, 0.2159], ["Ru", "4c", 0.1658, 0.25, 0.5645], ["Ge", "4c", 0.198, 0.25, 0.9021]], "relaxed_in": "r²SCAN", "starting_structure": "a calculated one from the Alexandria database"}, "ground_state": {"method": "r²SCAN", "program": "dft", "energy_above_hull_meV_per_atom": 98, "magnetic_order": "none"}, "notes_on_the_results": {"notes": ["The free electrons' plasma energy is 3.43 eV (2.7 along a, 4.4 along b and 3.0 along c). The plasmon is given for light polarised along b, where the crystal conducts best. That polarisation's ε₁ first rises through zero at 1.01 eV, but with an ε₂ of 32 that is too damped to count as a plasmon. The lowest zero that is sharp, or has little loss, is the plasmon at 23.37 eV.", "For light polarised along b, the ε₂ of the transitions between bands is already over 1 at 0.3 eV, the lowest energy that is looked at, so no onset is given. A clear window, in which it stays under 1 just above the plasmon, is looked for only where the plasmon lies under 5 eV.", "At 633 nm, by axis, ε is −7.0 + 33i along a, 1.1 + 30i along b and 5.2 + 37i along c. Depending on the polarisation, it reflects 65% along a, 60% along b and 61% along c, a contrast of 6 points by the unrounded values.", "The absorption of a small sphere of it in water has no strong, clear peak between 0.5 and 5 eV, but rises to 53 μm² per μm³ by 5 eV. The sphere's plasmon needs ε₁ near −3.5 and a small ε₂.", "From 1.18 eV to 2.19 eV, ε₁ is negative for one polarisation and positive for another, and that is the widest of several such stretches. But to count as hyperbolic it has to be larger in size than ε₂ in both, and no such range is 0.05 eV wide. Within that stretch it comes nearest at 1.86 eV, where ε is −6.6 + 36i along a, 0.15 + 34i along b and 6.2 + 36i along c."]}, "run_times": {"this_property": ["r²SCAN single point with independent-particle optics (12 atoms, 360 k-points, 180-point k-mesh for the optics, 186 bands, k·p interpolation between the k-points): 69 s on 4 vCPUs (AMD EPYC)."]}}